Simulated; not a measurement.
{"formula": "KYP4O12", "space_group": "C2/c", "property": "phonon spectrum", "method": {"name": "harmonic phonons by finite displacements in r²SCAN", "program": "The DFT code for the forces and phonopy 4.13 for the interpolation, with our own scripts for the force constants and sums", "known_error": "In our tests of r²SCAN on insulators without moments, the highest optical frequency at Γ, without any longitudinal shift, was typically 1.3% from the measured one (91 crystals) and the entropy at 298 K 1.2% (62), with nine in ten within about 6 and 4%, but one soft polar mode was 30% too low."}, "notes": ["The force constants are from frozen waves at 6 distinct wavevectors, on a superlattice that is at least 14 Å across.", "The LO–TO splitting is from Born charges and ε∞ found by perturbation theory with r²SCAN.", "The sums over the modes are given whether or not the crystal survives to each temperature, and leave out anharmonicity and thermal expansion.", "An instability between the calculated wavevectors could be missed, as could a weak one to a uniform strain.", "The Debye temperature is that of a Debye spectrum with the same mean frequency, and can lie far from the usual one, which rests on the sound waves.", "The dispersion's lines are in the reciprocal axes of the conventional cell, and run from Γ up to the wave that doubles the primitive cell. A point with * is interpolated, which is least sure for the lowest branches, and can make a real mode imaginary. At ζ = 0 the longitudinal modes have their shift for that direction. Only the lowest and the highest modes are listed, and … stands for the rest.", "Wavevectors q are in the reciprocal axes of the conventional cell. After ≡ comes the shortest equivalent one.", "The remaining notes are on the crystal's structure and ground state.", "The gap in r²SCAN is typically 20 to 30% too narrow, by our tests."], "caution": "Some of these results are doubtful; see the notes after them.", "structure": {"cell": {"a": 7.815, "b": 12.323, "c": 10.442, "beta": 111.01}, "sites": [["K", "4e", 0, 0.1838, 0.25], ["Y", "4e", 0, 0.8807, 0.25], ["P", "8f", 0.0426, 0.3283, 0.9977], ["P", "8f", 0.2192, 0.4767, 0.4397], ["O", "8f", 0.057, 0.242, 0.6008], ["O", "8f", 0.0681, 0.4288, 0.9109], ["O", "8f", 0.098, 0.3708, 0.4322], ["O", "8f", 0.1459, 0.011, 0.4177], ["O", "8f", 0.2129, 0.2998, 0.1144], ["O", "8f", 0.2196, 0.0282, 0.6786]], "relaxed_in": "r²SCAN", "starting_structure": "a measured one from the Crystallography Open Database"}, "values": {"has_imaginary_modes": null, "highest_frequency_cm-1": 1356, "optical_frequencies_at_gamma_cm-1": [14, 41, 86, 87, 91, 96, 97, 110, 120, 129, 134, 141, 141, 148, 150, 158, 159, 165, 166, 167, 170, 179, 188, 195, 198, 198, 201, 204, 223, 226, 229, 233, 237, 246, 253, 259, 266, 312, 313, 313, 318, 322, 328, 341, 344, 349, 352, 360, 368, 389, 392, 400, 403, 460, 461, 464, 466, 472, 475, 475, 476, 493, 496, 496, 499, 533, 536, 545, 545, 575, 577, 578, 581, 677, 680, 690, 699, 726, 747, 795, 812, 912, 912, 987, 996, 1009, 1014, 1054, 1061, 1075, 1083, 1114, 1115, 1121, 1125, 1157, 1183, 1224, 1233, 1239, 1248, 1252, 1266, 1273, 1356], "frequencies_at_zone_boundary_cm-1": {"q = (0, 0, 1/2)": [24, 24, 56, 56, 63, 63, 85, 85, 101, 101, 119, 119, 126, 126, 133, 133, 147, 147, 161, 161, 164, 164, 174, 174, 185, 185, 193, 193, 197, 197, 220, 220, 228, 228, 243, 243, 259, 259, 267, 267, 311, 311, 317, 317, 326, 326, 343, 343, 353, 353, 364, 364, 390, 390, 401, 401, 460, 460, 464, 464, 474, 474, 477, 477, 494, 494, 498, 498, 534, 534, 545, 545, 576, 576, 580, 580, 678, 678, 695, 695, 742, 742, 804, 804, 912, 912, 992, 992, 1012, 1012, 1058, 1058, 1079, 1079, 1114, 1114, 1124, 1124, 1171, 1171, 1232, 1232, 1246, 1246, 1263, 1263, 1353, 1353], "q = (1/2, 1/2, 1/2)": [33, 38, 64, 70, 75, 81, 97, 98, 113, 115, 118, 122, 124, 130, 132, 133, 141, 144, 152, 159, 161, 162, 168, 170, 174, 179, 185, 189, 195, 202, 210, 211, 214, 217, 229, 239, 247, 250, 265, 272, 307, 310, 320, 323, 334, 336, 342, 346, 348, 350, 353, 367, 399, 400, 405, 409, 439, 454, 460, 463, 470, 474, 486, 488, 490, 497, 505, 533, 541, 546, 547, 550, 580, 581, 585, 587, 663, 670, 694, 707, 738, 738, 802, 807, 912, 913, 990, 1016, 1044, 1047, 1056, 1065, 1073, 1084, 1116, 1118, 1129, 1132, 1168, 1171, 1223, 1233, 1238, 1259, 1262, 1265, 1310, 1327], "q = (1, 0, 0) ≡ (0, 1, 0)": [36, 39, 76, 85, 88, 90, 92, 93, 100, 105, 114, 119, 123, 125, 125, 133, 138, 144, 152, 153, 158, 161, 164, 173, 177, 183, 195, 198, 202, 202, 208, 209, 219, 220, 227, 249, 250, 259, 260, 260, 308, 309, 317, 320, 322, 322, 326, 335, 356, 362, 371, 372, 384, 388, 398, 400, 454, 456, 465, 466, 468, 471, 488, 488, 504, 508, 520, 527, 539, 547, 548, 561, 577, 580, 582, 583, 662, 670, 698, 720, 723, 744, 789, 807, 912, 913, 1006, 1006, 1022, 1064, 1066, 1069, 1082, 1110, 1110, 1119, 1121, 1132, 1160, 1178, 1224, 1232, 1243, 1248, 1266, 1271, 1295, 1325], "q = (1, 0, 1/2) ≡ (0, 1, 1/2)": [37, 37, 66, 66, 84, 84, 100, 100, 114, 114, 117, 117, 128, 128, 131, 131, 140, 140, 157, 157, 164, 164, 168, 168, 172, 172, 198, 198, 200, 200, 209, 209, 216, 216, 235, 235, 252, 252, 264, 264, 306, 306, 320, 320, 321, 321, 330, 330, 364, 364, 368, 368, 385, 385, 398, 398, 455, 455, 466, 466, 468, 468, 488, 488, 506, 506, 524, 524, 542, 542, 555, 555, 578, 578, 583, 583, 665, 665, 708, 708, 734, 734, 799, 799, 913, 913, 1008, 1008, 1038, 1038, 1065, 1065, 1089, 1089, 1115, 1115, 1126, 1126, 1169, 1169, 1233, 1233, 1254, 1254, 1262, 1262, 1313, 1313], "q = (1/2, 1/2, 0)": [37, 40, 67, 69, 81, 87, 93, 95, 104, 110, 117, 120, 124, 129, 133, 135, 142, 147, 152, 154, 160, 166, 167, 171, 171, 175, 182, 184, 200, 205, 206, 214, 217, 225, 227, 239, 245, 257, 262, 271, 309, 311, 319, 326, 335, 339, 339, 343, 344, 351, 357, 369, 398, 400, 405, 409, 439, 454, 460, 463, 470, 474, 486, 489, 490, 497, 505, 533, 543, 546, 546, 549, 580, 580, 583, 590, 662, 673, 692, 710, 726, 746, 794, 813, 912, 913, 989, 1017, 1033, 1045, 1061, 1067, 1072, 1078, 1113, 1117, 1129, 1147, 1159, 1178, 1231, 1235, 1246, 1252, 1269, 1270, 1285, 1336]}, "dispersion_cm-1": {"(ζ, 0, 0)": {"ζ = 0": [0, 0, 0, 36, 41, 86, 87, 91, 96, 100, 110, 121, 129, 134, 141, 141, 148, "…", 1252, 1265, 1273, 1286, 1356], "ζ = 1/2*": [37, 42, 69, 70, 81, 82, 98, 99, 106, 111, 114, 117, 123, 128, 136, "…", 1250, 1268, 1273, 1285, 1336], "ζ = 1": [36, 39, 76, 85, 88, 90, 92, 93, 100, 105, 114, 119, 123, 125, 125, "…", 1248, 1266, 1271, 1295, 1325]}, "(0, ζ, 0)": {"ζ = 0": [0, 0, 0, 14, 41, 86, 88, 91, 96, 97, 110, 120, 129, 141, 141, 142, 148, "…", 1248, 1266, 1270, 1273, 1356], "ζ = 1/2*": [24, 37, 49, 53, 61, 89, 93, 98, 103, 108, 114, 114, 124, 133, 134, "…", 1248, 1266, 1272, 1281, 1343], "ζ = 1": [36, 39, 76, 85, 88, 90, 92, 93, 100, 105, 114, 119, 123, 125, 125, "…", 1248, 1266, 1271, 1295, 1325]}, "(0, 0, ζ)": {"ζ = 0": [0, 0, 0, 18, 41, 86, 87, 91, 96, 97, 110, 123, 129, 134, 141, 141, 148, "…", 1248, 1252, 1273, 1350, 1356], "ζ = 1/4*": [16, 23, 31, 45, 48, 74, 83, 92, 96, 105, 109, 123, 127, 136, 137, "…", 1250, 1254, 1270, 1351, 1355], "ζ = 1/2": [24, 24, 56, 56, 63, 63, 85, 85, 101, 101, 119, 119, 126, 126, 133, 133, 147, 147, 161, 161, 164, 164, 174, 174, 185, 185, 193, 193, 197, 197, "…", 1171, 1171, 1232, 1232, 1246, 1246, 1263, 1263, 1353, 1353]}}, "density_of_states": {"bin_width_cm-1": 100, "percent_of_modes": [7, 19, 10, 13, 10, 10, 3, 4, 1, 3, 7, 6, 6, 1]}, "mean_frequency_cm-1": 511, "mean_frequency_by_element_cm-1": {"K": 102, "Y": 183, "P": 642, "O": 528}, "debye_temperature_of_the_mean_frequency_K": 980, "widest_gap_cm-1": 99, "branch_groups": [{"branches": 40, "range_cm-1": [0, 273], "kinetic_energy_percent": {"O": 57, "K": 15, "P": 14, "Y": 14}}, {"branches": 12, "range_cm-1": [305, 378], "kinetic_energy_percent": {"O": 88, "P": 11}}, {"branches": 4, "range_cm-1": [384, 409], "kinetic_energy_percent": {"O": 83, "P": 16}}, {"branches": 16, "range_cm-1": [439, 561], "kinetic_energy_percent": {"O": 74, "P": 26}}, {"branches": 4, "range_cm-1": [573, 595], "kinetic_energy_percent": {"O": 74, "P": 26}}, {"branches": 2, "range_cm-1": [661, 680], "kinetic_energy_percent": {"O": 58, "P": 42}}, {"branches": 4, "range_cm-1": [690, 748], "kinetic_energy_percent": {"P": 54, "O": 46}}, {"branches": 2, "range_cm-1": [789, 813], "kinetic_energy_percent": {"P": 69, "O": 31}}, {"branches": 2, "range_cm-1": [912, 913], "kinetic_energy_percent": {"O": 88, "P": 12}}, {"branches": 12, "range_cm-1": [987, 1147], "kinetic_energy_percent": {"O": 80, "P": 20}}, {"branches": 2, "range_cm-1": [1157, 1183], "kinetic_energy_percent": {"O": 70, "P": 30}}, {"branches": 8, "range_cm-1": [1223, 1356], "kinetic_energy_percent": {"O": 55, "P": 45}}], "zero_point_energy_meV_per_atom": 95.0, "vibrational_free_energy_meV_per_atom": {"50 K": 95, "100 K": 93, "200 K": 85, "298 K": 70, "600 K": -5, "1000 K": -156}, "vibrational_entropy_J_per_K_mol_atoms": {"50 K": 1.5, "100 K": 4.8, "200 K": 11.4, "298 K": 17.1, "600 K": 30.2, "1000 K": 41.7}, "isochoric_heat_capacity_J_per_K_mol_atoms": {"50 K": 2.8, "100 K": 6.9, "200 K": 12.5, "298 K": 16.0, "600 K": 21.2, "1000 K": 23.4}, "isochoric_specific_heat_at_298_K_J_per_g_K": 0.648, "mean_on_site_force_constant_N_per_m": {"K": 32, "Y": 214, "P": 1038, "O": 390}, "rms_displacement_along_one_axis_at_298_K_Å": null, "rms_displacement_along_one_axis_at_0_K_Å": null, "rms_displacement_by_axis_at_298_K_Å": null}, "ground_state": {"method": "r²SCAN", "program": "dft", "energy_above_hull_meV_per_atom": 0, "magnetic_order": "none"}, "notes_on_the_results": {"notes": ["The optical frequencies at Γ are without the shift of the longitudinal modes, which takes none above the highest.", "The zone's boundary is listed only where a wave doubles the cell. The softest mode there has 69% of its kinetic energy on K and 18% on O. K moves furthest.", "A mode at Γ or on the zone's boundary is too soft, beside the calculation's noise, to be sure of its frequency or that it's real, so the displacements are unsettled and may be far off, and the sums at 50 to 200 K are less sure than the rest."]}, "run_times": {"this_property": ["r²SCAN single point (36 atoms, 24 k-points): 29 s on 4 vCPUs (Intel Xeon).", "r²SCAN single point, 246 runs: from 6 s (36 atoms, 24 k-points) to 44 s (72 atoms, 12 k-points) on 16 vCPUs, summing to 83 min.", "r²SCAN DFPT permittivity and Born charges with their ground state (36 atoms, 24 k-points, further k-points of its own for the field's response): 28 s on 16 vCPUs (Intel Xeon).", "phonopy, phonon spectrum and thermal properties from given force constants (36 atoms): 31 s on 4 vCPUs (Intel Xeon).", "phonopy, phonon density of states from given force constants (36 atoms): 9 s on 4 vCPUs (Intel Xeon).", "phonopy, phonon dispersion from given force constants (36 atoms): 2 s on 4 vCPUs (Intel Xeon).", "Together these used 22 vCPU-hours."]}}